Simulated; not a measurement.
{"material": "amorphous In₇₃Ga₂₇ oxide", "family": "amorphous oxide semiconductors", "design": {"base": "In", "second": "Ga", "second_percent": 27, "third": null, "third_percent": 0, "fourth": null, "fourth_percent": 0}, "nominal_atomic_percent": {"Ga": 10.8, "In": 29.2, "O": 60.0}, "method": "One cell of this glass, which learned potentials quenched from the melt and DFT then relaxed. One cell's values scatter about the glass's. Springs kept the hot anions from pairing. So fast a quench leaves more disorder than a real glass has, and the composition may really crystallise or unmix. VASP then calculated the cells in r²SCAN+rVV10 at one k-point, without spin. A cell counts as relaxed if no force is over 0.15 eV/Å. A learned potential proposes how the ions follow a strain or a field, and directions in which it slides are pinned. That can leave one cell's modulus a fifth too high. The moduli are Voigt's averages, an upper bound. Neighbours are counted within 1.32 times the cation's usual distance to its three nearest anions, and their means are over the cations. The mean bond length averages each kind of bond's median. The formation energy is from the elements' crystals and molecules, whose runs had their own cutoff and k-meshes, with no correction. The electrons' responses are plain r²SCAN's. The spectrum is of independent electrons on a finer mesh, with the empty bands raised by HSE06's shift. Tauc's line is fitted where α is 30,000 to 200,000 per cm, and no gap is given where it ends well below the cells' lowest transitions. The index is at 633 nm, from ε∞ in a finite field, with that spectrum's dispersion.", "check_against_measurements": {"summary": "Against measurements on dense films and bulk glasses of oxides and oxynitrides, this method's mean error, and its root-mean-square error in a change, were: density 1% low and 5% (45 cases); Young's modulus 18% low and 21% (29 cases); index 1% high and 3% (34 cases); dielectric constant κ 3% low and 37% (76 cases); Tauc gap 13% low and 23% (31 cases, and 1 with no value). Over amorphous materials of all sorts, they were 1% high and 2% for 50 bond lengths, and 1% high and 13% for 53 coordination numbers. No formation energy or thermal conductivity was compared.", "properties": {"density": {"bar": "met", "least_change_taken_as_resolved": "12%"}, "Young's modulus": {"bar": "missed, with an error in a change of 21% (23% among films), against a bar of 11% and 64% for predicting no change", "least_change_taken_as_resolved": "26%"}, "refractive index": {"bar": "missed, with an error in a change of 4.1% among films, against a bar of 3.5% and 19% for predicting no change", "least_change_taken_as_resolved": "7%"}, "dielectric constant κ": {"bar": "missed, with an error in a change of 37% (45% among films), against a bar of 15% and 90% for predicting no change", "least_change_taken_as_resolved": "57%"}, "mean bond length": {"bar": "missed, with an error in a change of 2.7% among films, against a bar of 2% and 22% for predicting no change", "least_change_taken_as_resolved": "4%"}, "mean coordination number": {"bar": "missed, with an error in a change of 13% (15% among films), against a bar of 10% and 69% for predicting no change", "least_change_taken_as_resolved": "17%"}}}, "atoms_in_the_cell": {"Ga": 11, "In": 29, "O": 60}, "density_g_per_cm3": 6.58, "youngs_modulus_gpa": 105.877, "mean_coordination": 5.4, "mean_bond_length_angstrom": 2.101, "formation_energy_ev_per_atom": -1.824, "bulk_modulus_gpa": 102.444, "shear_modulus_gpa": 39.871, "failures": [], "structure_from_the_learned_potential": {"cubic_cell_side_angstrom": 10.884, "positions_angstrom": {"Ga": [[1.664, 9.923, 1.928], [6.082, 2.325, 5.853], [10.42, 2.731, 2.945], [5.019, 10.828, 4.597], [8.27, 0.488, 10.702], [5.479, 2.61, 0.941], [4.115, 5.334, 3.044], [1.506, 4.304, 4.671], [8.986, 3.515, 5.823], [0.854, 3.652, 7.814], [5.555, 8.019, 4.33]], "In": [[3.997, 4.787, 6.484], [2.991, 2.124, 2.691], [9.843, 8.015, 0.652], [1.711, 6.813, 8.926], [3.241, 10.107, 9.896], [8.722, 3.989, 0.646], [8.652, 9.068, 5.704], [6.851, 3.61, 3.324], [0.265, 0.347, 4.479], [3.331, 4.298, 10.169], [6.018, 10.618, 8.222], [3.054, 1.471, 6.497], [9.197, 6.219, 3.548], [6.842, 6.826, 1.385], [8.959, 1.357, 7.965], [6.96, 6.051, 6.341], [3.558, 7.339, 0.737], [5.72, 7.02, 9.436], [1.317, 7.628, 3.752], [8.018, 0.527, 3.248], [3.954, 8.347, 6.993], [5.456, 10.187, 1.296], [0.754, 1.622, 10.711], [0.956, 4.988, 1.34], [9.316, 5.835, 9.254], [1.171, 9.939, 7.65], [10.66, 6.802, 6.452], [8.932, 8.715, 8.698], [6.486, 3.37, 8.762]], "O": [[2.513, 3.563, 1.207], [10.574, 3.122, 1.135], [1.396, 6.095, 5.261], [10.625, 7.632, 9.547], [0.176, 5.39, 8.023], [2.056, 5.977, 10.786], [7.86, 5.14, 2.308], [5.691, 0.487, 6.292], [1.082, 0.651, 6.356], [7.293, 2.663, 1.332], [10.184, 7.758, 4.599], [1.584, 3.003, 9.361], [6.033, 5.308, 8.066], [7.632, 2.68, 6.88], [1.579, 9.737, 3.793], [1.678, 0.808, 1.503], [10.009, 5.719, 0.486], [2.004, 3.484, 6.385], [0.067, 4.849, 3.274], [6.414, 1.649, 4.106], [4.272, 9.126, 5.071], [3.091, 5.29, 8.301], [7.269, 7.696, 5.031], [9.086, 10.882, 4.969], [4.684, 2.826, 7.046], [1.88, 8.001, 7.177], [8.095, 10.29, 7.556], [10.21, 2.811, 7.044], [3.451, 8.023, 9.472], [8.902, 2.945, 4.061], [7.741, 6.958, 10.233], [8.937, 9.649, 10.485], [3.358, 4.323, 4.37], [3.611, 1.145, 4.486], [1.274, 10.638, 9.645], [5.012, 3.879, 2.299], [4.895, 5.782, 0.067], [8.614, 6.975, 7.517], [8.534, 7.756, 2.239], [7.213, 1.287, 9.255], [4.968, 3.004, 10.126], [8.99, 5.327, 5.542], [7.425, 0.05, 1.347], [9.718, 1.382, 9.94], [5.397, 6.697, 3.042], [3.268, 9.412, 1.151], [0.709, 8.332, 1.718], [5.845, 8.502, 7.956], [5.582, 8.238, 0.574], [2.665, 6.426, 2.512], [6.266, 4.228, 5.244], [1.125, 2.518, 3.913], [8.367, 4.007, 9.494], [4.821, 6.661, 5.906], [6.066, 9.81, 3.413], [4.615, 1.203, 1.706], [3.369, 10.494, 7.672], [10.314, 8.934, 7.033], [5.134, 10.737, 10.099], [10.065, 0.89, 2.714]]}}, "structure_relaxed_by_dft": {"cubic_cell_side_angstrom": 10.847, "positions_angstrom": {"Ga": [[1.669, 9.925, 1.957], [6.057, 2.302, 5.83], [10.399, 2.714, 2.92], [5.002, 10.797, 4.549], [8.236, 0.517, 10.657], [5.482, 2.543, 0.925], [4.09, 5.291, 2.991], [1.494, 4.285, 4.669], [8.975, 3.485, 5.781], [0.858, 3.615, 7.791], [5.519, 7.975, 4.309]], "In": [[4.004, 4.764, 6.459], [3.012, 2.151, 2.712], [9.845, 8.025, 0.626], [1.705, 6.783, 8.889], [3.232, 10.084, 9.909], [8.7, 3.975, 0.645], [8.611, 9.075, 5.653], [6.822, 3.604, 3.31], [0.287, 0.381, 4.506], [3.326, 4.279, 10.148], [5.949, 10.583, 8.196], [3.053, 1.444, 6.515], [9.16, 6.231, 3.529], [6.836, 6.818, 1.355], [8.929, 1.297, 7.891], [6.947, 6.022, 6.299], [3.543, 7.317, 0.75], [5.66, 6.964, 9.375], [1.34, 7.627, 3.78], [8.025, 0.568, 3.238], [3.918, 8.332, 6.947], [5.461, 10.128, 1.311], [0.736, 1.614, 10.686], [0.955, 5.008, 1.357], [9.301, 5.808, 9.221], [1.113, 9.888, 7.689], [10.616, 6.806, 6.44], [8.775, 8.64, 8.674], [6.449, 3.34, 8.707]], "O": [[2.523, 3.6, 1.252], [10.553, 3.118, 1.115], [1.388, 6.073, 5.264], [10.59, 7.619, 9.482], [0.183, 5.356, 7.995], [2.048, 5.962, 10.748], [7.824, 5.132, 2.291], [5.654, 0.466, 6.262], [1.081, 0.64, 6.397], [7.303, 2.62, 1.325], [10.158, 7.768, 4.576], [1.607, 2.98, 9.343], [5.998, 5.277, 8.01], [7.618, 2.66, 6.837], [1.583, 9.727, 3.825], [1.713, 0.842, 1.501], [9.974, 5.716, 0.489], [2.031, 3.467, 6.376], [0.049, 4.818, 3.275], [6.376, 1.632, 4.077], [4.21, 9.099, 5.02], [3.119, 5.296, 8.278], [7.262, 7.659, 4.981], [9.065, 0.08, 5.007], [4.684, 2.802, 7.063], [1.844, 7.982, 7.134], [8.005, 10.234, 7.51], [10.192, 2.776, 7.006], [3.429, 8.006, 9.445], [8.852, 2.901, 4.012], [7.713, 6.981, 10.137], [8.939, 9.65, 10.418], [3.347, 4.284, 4.337], [3.586, 1.156, 4.496], [1.258, 10.592, 9.667], [5.008, 3.836, 2.27], [4.88, 5.741, 0.077], [8.583, 6.908, 7.467], [8.521, 7.753, 2.203], [7.18, 1.286, 9.204], [4.949, 2.971, 10.087], [8.965, 5.297, 5.489], [7.424, 0.033, 1.353], [9.685, 1.416, 9.873], [5.359, 6.674, 2.987], [3.276, 9.379, 1.191], [0.72, 8.324, 1.733], [5.818, 8.458, 7.913], [5.566, 8.205, 0.534], [2.628, 6.404, 2.514], [6.209, 4.217, 5.221], [1.112, 2.496, 3.935], [8.298, 4.018, 9.474], [4.805, 6.648, 5.855], [6.072, 9.744, 3.408], [4.609, 1.165, 1.738], [3.373, 10.449, 7.691], [10.226, 8.922, 7.033], [5.128, 10.718, 10.092], [10.069, 0.851, 2.69]]}}, "run_times": ["melt and quench on the learned potential PET-MAD-S 1.6 (with VASP's single points, to correct its pressure), 6 runs (100 atoms): 2,400 to 7,070 s each on 16 vCPUs (AMD EPYC, Intel Xeon).", "r²SCAN+rVV10 relaxation in VASP, 6 runs (100 atoms): 1,610 to 5,363 s each on 16 vCPUs (AMD EPYC, Intel Xeon).", "r²SCAN response to a field in VASP, 4 runs (100 atoms): 1,559 to 3,209 s each on 16 vCPUs (AMD EPYC).", "r²SCAN+rVV10 force constants in VASP, 4 runs (100 atoms): 1,487 to 2,272 s each on 16 vCPUs (AMD EPYC, Intel Xeon).", "r²SCAN+rVV10 elastic constants in VASP, 6 runs (100 atoms): 2,195 to 3,812 s each on 16 vCPUs (AMD EPYC).", "HSE06 levels in VASP, 4 runs (100 atoms): 330 to 427 s each on 16 vCPUs (AMD EPYC).", "r²SCAN optical spectrum in VASP, 4 runs (100 atoms): 1,463 to 2,288 s each on 16 vCPUs (AMD EPYC)."]}